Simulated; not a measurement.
{"series": "Reduction of V(IV) with 1 × L, at a net charge of +1, to V(III), with a proton for each electron", "what_changes": "the ligand L", "about": "These values are gathered from the members' own records, and the series may have further members that aren't given here. A pair of members is compared in the methods that have both. The methods disagree on it if two put it in opposite orders, each by more than any stated margin, and it's otherwise too close to tell if one is within that margin. Signs are counted likewise. A percentage is null where the mean size is within the margin. Agreement between methods doesn't show that they're right.", "quantities": [{"quantity": "standard potential against the hydrogen electrode, in V, with 12 outer waters", "methods_and_checks": ["Single points in def2-TZVPD and SMD water, with any CCSD(T) in a local approximation (DLPNO) and near its basis limit, on B3LYP-D4's structures and vibrations of the lowest forms that a learned potential proposed, at 25 °C. Any CCSD(T) has ωB97M-V's outer waters. All methods share their arrangements, which scatter by about 6 kJ/mol a solute, so small differences between members may be chance. Against 76 potentials that were measured, or follow from measured constants, ωB97M-V's values with 12 outer waters were 0.20 V off on average (34% of their mean size), with a mean error of +0.12. The other methods' average misses were: PBE0-D3(BJ) 0.19, r²SCAN-D4 0.31, CCSD(T) 0.08 (on 12). Between like-charged cases that differ only in the ion or the ligand, the 104 changes were off by 35% of their measured mean size, and 96% of the 83 of 0.2 V or more had the right sign. Within one oxidation state, the 46 changes were off by 14% of their measured mean size, and 100% of the 35 of 0.2 V or more had the right sign. The check of ωB97M-V, whose marks were 0.3 V, 50% and 85%, was passed."], "members": [{"member": "chloride", "note": "[VOCl(H₂O)₄]⁺ + H⁺ + e⁻ ⇌ [VCl(OH)(H₂O)₄]⁺.", "ωB97M-V": 0.79, "PBE0-D3(BJ)": 0.7, "r²SCAN-D4": 0.25}, {"member": "fluoride", "note": "[VOF(H₂O)₄]⁺ + H⁺ + e⁻ ⇌ [VF(OH)(H₂O)₄]⁺.", "ωB97M-V": 0.68, "PBE0-D3(BJ)": 0.59, "r²SCAN-D4": 0.12}], "agreement": {"margin": 0.05, "all methods": {"on_each_member's_sign": {"agree": 2, "disagree": 0}, "on_each_pair's_order": {"agree": 1, "disagree": 0}}, "PBE0-D3(BJ) against ωB97M-V": {"on_each_member's_sign": {"agree": 2, "disagree": 0}, "on_each_pair's_order": {"agree": 1, "disagree": 0}, "mean_difference": -0.09, "mean_absolute_difference_as_percent_of_the_mean_size": 12.2, "mean_absolute_difference_in_changes_between_members_as_percent_of_their_mean_size": 0.0}, "r²SCAN-D4 against ωB97M-V": {"on_each_member's_sign": {"agree": 2, "disagree": 0}, "on_each_pair's_order": {"agree": 1, "disagree": 0}, "mean_difference": -0.55, "mean_absolute_difference_as_percent_of_the_mean_size": 74.8, "mean_absolute_difference_in_changes_between_members_as_percent_of_their_mean_size": 18.2}}}, {"quantity": "standard potential against the hydrogen electrode, in V, with no outer waters", "methods_and_checks": ["Single points in def2-TZVPD and SMD water, with any CCSD(T) in a local approximation (DLPNO) and near its basis limit, on B3LYP-D4's structures and vibrations of the lowest forms that a learned potential proposed, at 25 °C. Each species' form was chosen by ωB97M-V, allowing for outer waters, and so needn't be its lowest without them, or in another method. Against 76 potentials that were measured, or follow from measured constants, ωB97M-V's values with no outer waters were 0.47 V off on average (83% of their mean size), with a mean error of +0.43. The other methods' average misses were: PBE0-D3(BJ) 0.36, r²SCAN-D4 0.27, LC-ωPBE-D3(BJ) 0.44, CCSD(T) 0.29 (on 12). Between like-charged cases that differ only in the ion or the ligand, the 104 changes were off by 29% of their measured mean size, and 99% of the 83 of 0.2 V or more had the right sign. Within one oxidation state, the 46 changes were off by 18% of their measured mean size, and 100% of the 35 of 0.2 V or more had the right sign. The check of ωB97M-V, whose marks were 0.3 V, 50% and 85%, was missed."], "members": [{"member": "chloride", "note": "[VOCl(H₂O)₄]⁺ + H⁺ + e⁻ ⇌ [VCl(OH)(H₂O)₄]⁺.", "ωB97M-V": 0.58, "PBE0-D3(BJ)": 0.49, "r²SCAN-D4": 0.06, "LC-ωPBE-D3(BJ)": 0.54}, {"member": "fluoride", "note": "[VOF(H₂O)₄]⁺ + H⁺ + e⁻ ⇌ [VF(OH)(H₂O)₄]⁺.", "ωB97M-V": 0.63, "PBE0-D3(BJ)": 0.54, "r²SCAN-D4": 0.1, "LC-ωPBE-D3(BJ)": 0.6}], "agreement": {"margin": 0.05, "all methods": {"on_each_member's_sign": {"agree": 2, "disagree": 0}, "on_each_pair's_order": {"agree": 0, "disagree": 0, "too_close_to_tell": 1}}, "PBE0-D3(BJ) against ωB97M-V": {"on_each_member's_sign": {"agree": 2, "disagree": 0}, "on_each_pair's_order": {"agree": 0, "disagree": 0, "too_close_to_tell": 1}, "mean_difference": -0.09, "mean_absolute_difference_as_percent_of_the_mean_size": 14.9, "mean_absolute_difference_in_changes_between_members_as_percent_of_their_mean_size": 0.0}, "r²SCAN-D4 against ωB97M-V": {"on_each_member's_sign": {"agree": 2, "disagree": 0}, "on_each_pair's_order": {"agree": 0, "disagree": 0, "too_close_to_tell": 1}, "mean_difference": -0.525, "mean_absolute_difference_as_percent_of_the_mean_size": 86.8, "mean_absolute_difference_in_changes_between_members_as_percent_of_their_mean_size": 20.0}, "LC-ωPBE-D3(BJ) against ωB97M-V": {"on_each_member's_sign": {"agree": 2, "disagree": 0}, "on_each_pair's_order": {"agree": 0, "disagree": 0, "too_close_to_tell": 1}, "mean_difference": -0.035, "mean_absolute_difference_as_percent_of_the_mean_size": 5.8, "mean_absolute_difference_in_changes_between_members_as_percent_of_their_mean_size": 20.0}}}]}